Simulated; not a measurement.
{"material": "I4/m Ta₄N₅(001) on P2₁3 RhSi(100)", "family": "joints between two conductors", "design": {"substrate": "RhSi", "film": "Ta4N5", "fit": 1}, "method": "One abrupt interface between two stoichiometric slabs in vacuum, at 0 K, with the film strained to the substrate. Indices are on the axes of each space group's standard setting. Each crystal was relaxed beforehand in r²SCAN+rVV10 in VASP. The learned potential PET-MAD ranked its faces and endings, and with D3 chose the arrangement, and but for magnetic metals and some other magnets set the film's thinning and inner displacements and each slab's far face, which DFT holds as they are. r²SCAN+rVV10 in our DFT code (PAW, 480 eV, dipole correction) relaxed up to 6 Å on each side of the interface, and the same atoms of each slab alone, for up to three pairs of endings. The values are those of the pair with the highest work of separation less the cost of its two cuts, which is the potential's less what the bare slabs gain in DFT.", "check_against_measurements": {"summary": "The works were compared with published values for 30 pairs. The 6 pairs of solid elements, whose values rest on estimated surface energies, were 0.27 J/m² off (root mean square), but the 24 of a metal on a carbide, nitride or boride, mostly measured as liquid drops and then raised by 28% (the median by which the solid metals' calculated surface energies exceed their liquids' measured surface tensions), were 1.3 J/m² too high on average, and their differences hardly beat predicting none (1.15 against 1.26 J/m²). The work functions of 41 faces, nearly all of elements, were 0.31 eV off, and 0.11 eV too low on average. Works between other compounds, and the distance, are unchecked. About a fifth of the library was added after this comparison: most of its magnets, ordered alloys and semimetals, every crystal of over 24 atoms, and those with Pr, Nd or a noble gas.", "properties": {"work of separation": {"bar": "missed, with an error in a change of 1.18 J/m², against a bar of 0.45 and 1.44 for predicting no change", "least_change_taken_as_resolved": "1.45 J/m²"}, "contact potential": {"bar": "missed, with an error in a change of 0.41 eV, against a bar of 0.30 and 0.82 for predicting no change", "least_change_taken_as_resolved": "0.45 eV"}}}, "warnings": ["Nothing tests how far the two crystals would react in time, or whether this interface could be grown. Other faces, endings or oxygen contents can give very different values."], "substrate": {"formula": "RhSi", "space_group": "P2_13", "lattice_lengths_A": [4.678, 4.678, 4.678], "face": "(100)", "cells_in_the_ending": 1, "outer_planes_before_relaxing": "RhSi, RhSi at 0.9 Å, RhSi at 2.3 Å", "on_the_relaxed_bare_face": "each element's outermost atom lies at a depth of 0.0 Å for Rh and 0.0 Å for Si", "bare_work_function_eV": 4.6}, "film": {"formula": "Ta4N5", "space_group": "I4/m", "lattice_lengths_A": [6.849, 6.849, 4.263], "face": "(001)", "cells_in_the_ending": 1, "outer_planes_before_relaxing": "Ta₄N₅, Ta₄N₅ at 2.1 Å", "on_the_relaxed_bare_face": "each element's outermost atom lies at a depth of 0.0 Å for N and 0.5 Å for Ta", "note": "The lattice lengths are the unstrained crystal's, and the bare levels the strained film's.", "bare_work_function_eV": 2.8}, "fit": "1 cell of Ta₄N₅(001) on 2 of RhSi(100), with [010] along [011], in 43.8 Å² and 94 atoms; the film is strained by −3.4% and −3.4% in the plane and +1.5% along its normal", "values": {"work_of_separation_J_per_m2": 2.36, "shortest_distance_across_A": 2.18, "contact_potential_eV": -1.81}, "standard_errors": {}, "definitions": {"work_of_separation_J_per_m2": "The energy to part the interface into two relaxed slabs, with the film still strained.", "shortest_distance_across_A": "The shortest distance between an atom of the substrate and one of the film.", "contact_potential_eV": "The film's work function less the substrate's, on the bare faces that join."}, "search": ["the learned potential PET-MAD, with D3's dispersion, relaxed 32 placings, and has a work of separation of 2.09 J/m² for this one", "RhSi ends, before relaxing and in one cell of its face, in RhSi, RhSi at 0.9 Å, RhSi at 2.3 Å", "Ta₄N₅ ends, before relaxing and in one cell of its face, in Ta₄N₅, Ta₄N₅ at 2.1 Å"], "other_endings": [], "bonding": "shortest distance across 2.18 Å (N–Rh, the film's atom first); contacts within 1.17 times their covalent radii and 0.7 Å of both atoms' shortest: N–Rh 2.3 per nm² at 2.18 Å, Ta–Si 16.0 per nm² at 2.53–3.25 Å, Ta–Rh 9.1 per nm² at 2.71–3.27 Å", "structure": {"cell_A": [[4.678, 4.678, 0.0], [-4.678, 4.678, 0.0], [0.0, 0.0, 38.4]], "symbols": "Rh Si Si Rh Rh Si Si Rh Rh Si Si Rh Rh Si Si Rh Rh Si Si Rh Rh Si Si Rh Rh Si Si Rh Rh Si Si Rh Rh Si Si Rh Rh Si Si Rh Ta Ta Ta Ta N N N N N Ta Ta Ta Ta N N N N N Ta Ta Ta Ta N N N N N Ta Ta Ta Ta N N N N N Ta Ta Ta Ta N N N N N Ta Ta Ta Ta N N N N N", "substrate_atoms": 40, "positions_from_the_learned_potential_A": [[1.88, 2.72, 7.4], [-0.51, 6.6, 7.38], [-2.75, 5.09, 8.05], [4.24, 4.27, 8.18], [0.42, 1.89, 9.65], [-1.9, 7.45, 9.6], [0.43, 4.25, 10.45], [-1.91, 5.13, 10.49], [1.89, 2.8, 11.92], [-0.44, 6.59, 11.94], [-2.78, 5.12, 12.77], [-0.46, 8.9, 12.81], [0.44, 1.89, 14.23], [-1.9, 7.44, 14.25], [0.43, 4.22, 15.1], [-1.92, 5.1, 15.08], [1.9, 2.76, 16.53], [-0.48, 6.53, 16.69], [-2.86, 5.12, 17.31], [4.19, 4.25, 17.49], [1.88, 7.4, 7.4], [-0.51, 1.92, 7.38], [1.93, 5.09, 8.05], [-0.44, 4.27, 8.18], [0.42, 6.57, 9.65], [-1.9, 2.77, 9.6], [-4.25, 4.25, 10.45], [2.77, 5.13, 10.49], [-2.78, 2.8, 11.92], [-0.44, 1.91, 11.94], [1.9, 5.11, 12.78], [-0.44, 4.23, 12.8], [0.44, 6.55, 14.25], [-1.9, 2.77, 14.22], [0.42, 8.93, 15.1], [2.81, 5.15, 15.13], [1.8, 7.49, 16.59], [-0.43, 1.89, 16.67], [1.79, 5.17, 17.25], [-0.41, 4.2, 17.37], [1.17, 2.69, 30.57], [-2.68, 4.42, 30.57], [-1.62, 1.63, 30.57], [0.11, 5.48, 30.57], [-0.75, 3.56, 31.02], [-1.75, 6.35, 30.81], [0.23, 0.77, 30.81], [2.03, 4.55, 30.81], [1.14, 7.25, 30.81], [1.07, 7.35, 28.56], [2.1, 4.44, 28.56], [-1.64, 6.41, 28.56], [0.13, 0.7, 28.57], [-0.76, 8.24, 28.5], [-1.68, 1.77, 28.55], [0.17, 5.35, 28.56], [-2.54, 4.49, 28.56], [1.04, 2.63, 28.56], [1.09, 2.7, 26.41], [-2.6, 4.41, 26.42], [-1.61, 1.71, 26.41], [0.11, 5.4, 26.42], [-0.75, 3.56, 26.38], [-1.72, 6.4, 26.38], [0.22, 0.71, 26.38], [2.1, 4.53, 26.38], [1.08, 7.26, 26.38], [1.08, 7.37, 24.23], [2.08, 4.41, 24.15], [-1.63, 6.38, 24.2], [0.13, 0.72, 24.11], [-0.76, 8.23, 24.21], [2.95, 6.39, 24.28], [0.21, 5.39, 24.26], [-2.57, 4.51, 24.28], [1.05, 2.6, 24.27], [1.14, 2.64, 22.08], [-2.62, 4.37, 22.07], [-1.64, 1.67, 22.07], [0.09, 5.45, 22.03], [-0.74, 3.55, 22.03], [-1.73, 6.34, 22.03], [0.17, 0.62, 21.97], [2.05, 4.49, 21.93], [1.11, 7.23, 22.11], [1.28, 7.3, 19.24], [2.03, 4.34, 19.63], [-1.59, 6.23, 19.26], [0.17, 0.77, 19.94], [-0.7, 8.18, 19.58], [2.94, 6.31, 19.95], [0.26, 5.58, 19.95], [-2.62, 4.4, 19.97], [1.23, 2.49, 19.91]], "relaxed_positions_A": [[1.88, 2.72, 7.4], [-0.51, 6.6, 7.38], [-2.75, 5.09, 8.05], [4.24, 4.27, 8.18], [0.42, 1.89, 9.65], [-1.9, 7.45, 9.6], [0.43, 4.25, 10.45], [-1.91, 5.13, 10.49], [1.89, 2.8, 11.92], [-0.44, 6.59, 11.94], [-2.78, 5.12, 12.77], [-0.46, 8.89, 12.82], [0.43, 1.89, 14.23], [-1.91, 7.44, 14.28], [0.41, 4.23, 15.13], [-1.91, 5.11, 15.11], [1.87, 2.79, 16.53], [-0.47, 6.54, 16.69], [-2.9, 5.17, 17.35], [4.16, 4.24, 17.55], [1.88, 7.4, 7.4], [-0.51, 1.92, 7.38], [1.93, 5.09, 8.05], [-0.44, 4.27, 8.18], [0.42, 6.57, 9.65], [-1.9, 2.77, 9.6], [-4.25, 4.25, 10.45], [2.77, 5.13, 10.49], [-2.78, 2.8, 11.92], [-0.44, 1.91, 11.94], [1.9, 5.11, 12.78], [-0.45, 4.23, 12.8], [0.45, 6.54, 14.26], [-1.91, 2.78, 14.26], [0.4, 8.93, 15.12], [2.81, 5.16, 15.15], [1.77, 7.53, 16.61], [-0.47, 1.91, 16.7], [1.78, 5.19, 17.29], [-0.45, 4.22, 17.42], [1.23, 2.67, 30.56], [-2.62, 4.4, 30.57], [-1.56, 1.61, 30.56], [0.17, 5.46, 30.57], [-0.69, 3.54, 31.02], [-1.69, 6.33, 30.81], [0.29, 0.75, 30.8], [2.09, 4.53, 30.8], [1.2, 7.23, 30.81], [1.13, 7.33, 28.56], [2.16, 4.42, 28.56], [-1.58, 6.39, 28.56], [0.19, 0.68, 28.56], [-0.7, 8.22, 28.49], [-1.62, 1.75, 28.55], [0.23, 5.33, 28.56], [-2.48, 4.47, 28.56], [1.1, 2.61, 28.55], [1.15, 2.68, 26.41], [-2.54, 4.39, 26.41], [-1.55, 1.69, 26.4], [0.17, 5.38, 26.41], [-0.69, 3.54, 26.37], [-1.66, 6.38, 26.38], [0.28, 0.69, 26.38], [2.16, 4.51, 26.38], [1.14, 7.24, 26.38], [1.16, 7.37, 24.19], [2.12, 4.4, 24.16], [-1.53, 6.35, 24.19], [0.16, 0.72, 24.13], [-0.7, 8.22, 24.21], [3.0, 6.39, 24.29], [0.29, 5.37, 24.28], [-2.52, 4.52, 24.29], [1.15, 2.57, 24.28], [1.23, 2.66, 22.11], [-2.57, 4.38, 22.08], [-1.54, 1.67, 22.07], [0.17, 5.47, 22.08], [-0.67, 3.55, 22.04], [-1.66, 6.36, 22.01], [0.28, 0.67, 21.94], [2.15, 4.51, 21.96], [1.18, 7.24, 22.03], [1.35, 7.29, 19.28], [2.11, 4.39, 19.67], [-1.54, 6.23, 19.27], [0.28, 0.81, 19.81], [-0.64, 8.17, 19.59], [3.03, 6.32, 19.98], [0.31, 5.56, 19.97], [-2.55, 4.41, 20.0], [1.32, 2.52, 19.95]], "largest_force_eV_per_A": 0.058}, "run_times": ["structure search with the learned potential PET-MAD and D3 (94 atoms): 158 s on 16 vCPUs (Intel Xeon).", "r²SCAN+rVV10 relaxation of a slab in our DFT code, 3 runs (40 to 94 atoms): 99 to 429 s each on 16 vCPUs (AMD EPYC, Intel Xeon).", "r²SCAN+rVV10 single point of a slab in our DFT code, 3 runs (40 to 94 atoms): 100 to 152 s each on 16 vCPUs (AMD EPYC, Intel Xeon)."]}